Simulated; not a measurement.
{"formula": "Ca5MgAg6", "space_group": "Immm", "property": "plasma frequency and Fermi velocity", "method": {"name": "r²SCAN", "program": "The DFT code and BoltzTraP2 26.3.1", "known_error": "In our tests on 28 metals, its plasma frequencies missed the measured ones by 13% in the median and were mostly too high, most of all in the magnets Fe and FeSn, at 1.7 and 2.6 times the measured."}, "notes": ["BoltzTraP2 interpolated the bands from 6084 irreducible k-points. The sums over the Fermi surface are at 300 K, without spin–orbit coupling. The plasma frequency is Drude's, unscreened. All electrons are taken to have one mean free path λ, which isn't calculated. Correlations that make electrons heavier are left out."], "values": {"plasma_frequency_eV": 4.67, "rms_fermi_velocity_1e5_m_per_s": 5.85, "resistivity_times_mean_free_path_1e-16_ohm_m2": 15.1, "lowest_plasma_frequency_eV": 4.17, "highest_plasma_frequency_eV": 5.23, "resistivity_times_mean_free_path_along_best_axis_1e-16_ohm_m2": 12.7, "resistivity_times_mean_free_path_along_worst_axis_1e-16_ohm_m2": 17.3}, "structure": {"cell": {"a": 5.202, "b": 7.162, "c": 15.402}, "sites": [["Ca", "2a", 0, 0, 0], ["Ca", "4i", 0, 0, 0.3243], ["Ca", "4j", 0.5, 0, 0.1619], ["Mg", "2d", 0.5, 0, 0.5], ["Ag", "4h", 0, 0.2148, 0.5], ["Ag", "8l", 0, 0.2734, 0.1559]], "relaxed_in": "r²SCAN", "starting_structure": "a calculated one from the Alexandria database"}, "ground_state": {"method": "r²SCAN", "program": "dft", "energy_above_hull_meV_per_atom": 40, "magnetic_order": "none"}, "notes_on_the_results": {"notes": ["The plasma frequency is 5.23 eV along b, 4.54 along c and 4.17 along a, with a root mean square of 4.67. On their own k-mesh, these sums have 0.58 states per eV and atom at the Fermi level.", "The resistivity times λ is 12.7 × 10⁻¹⁶ Ω m² along b, 16.1 along c and 17.3 along a, with a harmonic mean of 15.1."]}, "run_times": {"this_property": ["r²SCAN single point with band energies, 19 runs (12 atoms, 160 k-points): from 11 s (bands at 50 k-points) to 47 s (bands at 903 k-points) on 16 vCPUs, summing to 10 min.", "BoltzTraP2, band interpolation and Boltzmann transport, 5 runs (12 atoms): from 5 s (7 bands, 50 irreducible k-points) to 32 s (8 bands, 2,236 irreducible k-points) on 4 vCPUs, summing to 64 s.", "BoltzTraP2, band interpolation and Boltzmann transport (12 atoms, 8 bands, 6,084 irreducible k-points): 2.1 min on 32 vCPUs (AMD EPYC).", "Together these used 3.9 vCPU-hours."]}}